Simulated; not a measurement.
{"formula": "TlCdAsCl6", "space_group": "P312", "property": "Bader charges", "method": {"name": "r²SCAN+rVV10, with Bader's analysis of the density", "program": "our DFT code", "known_error": "In our tests on over 100 crystals, our DFT code's and VASP's mean charges of an element differed by 0.01 e in the median, and by about 0.3 e at most, in perchlorates, where our DFT code's match a calculation with all the electrons."}, "notes": ["A Bader charge is not an oxidation state: in a salt it's usually smaller, and in an alloy it also counts how the atoms share the space.", "Our own script averages the atoms' charges, and gives any maximum of the density on a bond between two like atoms of a non-metal or metalloid to those atoms.", "The values leave out spin–orbit coupling.", "The remaining notes are on the crystal's structure and ground state.", "Without spin–orbit coupling, the gap in r²SCAN+rVV10 of a halide of Tl or Pb is typically about 10% too narrow.", "With spin–orbit coupling a gap in r²SCAN+rVV10 is usually too narrow, so it needn't be nearer the real one than the gap without."], "values": {"mean_charges_e": {"Tl": 0.79, "Cd": 1.23, "As": 1.37, "Cl": -0.57}, "mean_basin_volumes_Å3": {"Tl": 32.6, "Cd": 15.9, "As": 14.1, "Cl": 31.8}}, "structure": {"cell": {"a": 6.649, "c": 6.823}, "sites": [["Tl", "1a", 0, 0, 0], ["Cd", "1d", "1/3", "2/3", 0.5], ["As", "1f", "2/3", "1/3", 0.5], ["Cl", "6l", 0.3775, 0.0136, 0.7156]], "relaxed_in": "r²SCAN+rVV10", "starting_structure": "a calculated one from the Alexandria database"}, "ground_state": {"method": "r²SCAN+rVV10", "program": "our DFT code", "energy_above_hull_meV_per_atom": 79, "magnetic_order": "none"}, "notes_on_the_results": {"notes": ["The basins leave out 3% of the cell, where the density is under 0.001 electrons per bohr³."]}, "run_times": {"this_property": ["Our DFT code, r²SCAN+rVV10 single point with Bader charges (9 atoms, 192 k-points): 46 s on 4 vCPUs (Intel Xeon)."]}}